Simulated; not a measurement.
{"formula": "InI", "space_group": "Cmcm", "property": "cell", "units": {"volume": "Å³ per atom", "a": "Å", "b": "Å", "c": "Å"}, "notes": ["The measured volume is a single paper's, mostly at room temperature, and other papers' can differ from it by 1 or 2%.", "A calculated cell leaves out zero-point and thermal expansion, unless its method names them.", "The starting structure is a measured one from the Crystallography Open Database, with 4 atoms in the primitive cell.", "A method without structure_from relaxed the crystal itself. Its time sums all of its runs on this crystal, with any search of magnetic orders. A method with structure_from starts from that ground state, whose runs its time leaves out, and so does one with relaxed_again_from, which then relaxes the crystal by its own method. Runs on elements and free atoms, which many crystals share, are mostly left out too. Machines differ, so like runs' times can differ severalfold. K-points are counted before symmetry."], "caution": "Some of these results are doubtful; see the notes after them.", "calculated": {"learned potentials": [{"method": "MACE-MPA-0 (a learned potential that was trained on PBE), at its own relaxed structure and not DFT's", "program": "UPET 0.3.1; MACE 0.3.16; ASE 3.30", "calculation": "a look by learned potentials", "values": {"volume": 40.09}, "vCPU_hours": 0.38, "longest_run": "The learned potentials MACE-MPA-0, PET-MAD, PET-OMat and PET-OMATPES, relaxation in each (80 atoms): 1.7 min on 4 vCPUs (Intel Xeon)", "time_is_shared_with": ["PET-MAD", "PET-OMATPES", "PET-OMat"]}, {"method": "PET-MAD (a learned potential that was trained on r²SCAN), at its own relaxed structure and not DFT's", "program": "UPET 0.3.1; MACE 0.3.16; ASE 3.30", "calculation": "a look by learned potentials", "values": {"volume": 37.18}, "vCPU_hours": 0.38, "longest_run": "The learned potentials MACE-MPA-0, PET-MAD, PET-OMat and PET-OMATPES, relaxation in each (80 atoms): 1.7 min on 4 vCPUs (Intel Xeon)", "time_is_shared_with": ["PET-OMATPES", "PET-OMat", "MACE-MPA-0"]}, {"method": "PET-OMat (a learned potential that was trained on PBE), at its own relaxed structure and not DFT's", "program": "UPET 0.3.1; MACE 0.3.16; ASE 3.30", "calculation": "a look by learned potentials", "values": {"volume": 39.08}, "vCPU_hours": 0.38, "longest_run": "The learned potentials MACE-MPA-0, PET-MAD, PET-OMat and PET-OMATPES, relaxation in each (80 atoms): 1.7 min on 4 vCPUs (Intel Xeon)", "time_is_shared_with": ["PET-MAD", "PET-OMATPES", "MACE-MPA-0"]}, {"method": "PET-OMATPES (a learned potential that was trained on r²SCAN), at its own relaxed structure and not DFT's", "program": "UPET 0.3.1; MACE 0.3.16; ASE 3.30", "calculation": "a look by learned potentials", "values": {"volume": 38.04}, "vCPU_hours": 0.38, "longest_run": "The learned potentials MACE-MPA-0, PET-MAD, PET-OMat and PET-OMATPES, relaxation in each (80 atoms): 1.7 min on 4 vCPUs (Intel Xeon)", "time_is_shared_with": ["PET-MAD", "PET-OMat", "MACE-MPA-0"]}], "the local density approximation": [{"method": "LDA", "program": "our DFT code", "values": {"volume": 32.95, "a": 4.683, "b": 12.263, "c": 4.591}, "vCPU_hours": 0.1, "longest_run": "Our DFT code, LDA single point with band energies (4 atoms, 200 k-points, bands at 174 k-points): 23 s on 4 vCPUs (Intel Xeon)"}], "GGAs": [{"method": "AM05", "program": "VASP 6.6.1", "values": {"volume": 36.04, "a": 4.789, "b": 12.615, "c": 4.773}}, {"method": "BLYP", "program": "our DFT code", "caution": "Some of these results are doubtful; see the notes after them.", "values": {"volume": 75.9, "a": 5.161, "b": 22.793, "c": 5.162}, "vCPU_hours": 0.27, "longest_run": "Our DFT code, BLYP relaxation (4 atoms, 75 k-points, 30 steps): 2.8 min on 4 vCPUs (Intel Xeon)"}, {"method": "PBE", "program": "VASP 6.6.1", "values": {"volume": 39.22, "a": 4.871, "b": 13.051, "c": 4.935}}, {"method": "PBE", "program": "our DFT code", "values": {"volume": 39.17, "a": 4.872, "b": 13.048, "c": 4.93}, "vCPU_hours": 0.059, "longest_run": "Our DFT code, PBE relaxation (4 atoms, 270 k-points, 5 steps): 21 s on 4 vCPUs (Intel Xeon)"}, {"method": "PBEsol", "program": "our DFT code", "values": {"volume": 34.6, "a": 4.74, "b": 12.458, "c": 4.689}, "vCPU_hours": 0.12, "longest_run": "Our DFT code, PBEsol relaxation (4 atoms, 75 k-points, 10 steps): 43 s on 4 vCPUs (Intel Xeon)"}, {"method": "PBEsol", "program": "VASP 6.6.1", "values": {"volume": 34.58, "a": 4.738, "b": 12.449, "c": 4.69}}, {"method": "revPBE", "program": "our DFT code", "caution": "Some of these results are doubtful; see the notes after them.", "values": {"volume": 62.98, "a": 5.086, "b": 19.434, "c": 5.098}, "vCPU_hours": 0.33, "longest_run": "Our DFT code, revPBE relaxation, unconverged (4 atoms, 75 k-points, 30 steps): 2.5 min on 4 vCPUs (Intel Xeon)"}, {"method": "RPBE", "program": "our DFT code", "caution": "Some of these results are doubtful; see the notes after them.", "values": {"volume": 58.63, "a": 5.125, "b": 17.747, "c": 5.157}, "vCPU_hours": 0.21, "longest_run": "Our DFT code, RPBE relaxation (4 atoms, 75 k-points, 25 steps): 56 s on 4 vCPUs (Intel Xeon)"}], "GGAs with dispersion forces": [{"method": "BEEF-vdW", "program": "VASP 6.6.1", "values": {"volume": 42.3, "a": 4.915, "b": 13.473, "c": 5.11}}, {"method": "optB86b-vdW", "program": "VASP 6.6.1", "values": {"volume": 36.49, "a": 4.778, "b": 12.716, "c": 4.805}}, {"method": "optB88-vdW", "program": "VASP 6.6.1", "values": {"volume": 37.98, "a": 4.81, "b": 12.916, "c": 4.892}}, {"method": "PBE+D3", "program": "our DFT code", "values": {"volume": 35.85, "a": 4.774, "b": 12.63, "c": 4.756}, "vCPU_hours": 0.058, "longest_run": "Our DFT code, PBE+D3 relaxation (4 atoms, 256 k-points, 6 steps): 24 s on 4 vCPUs (Intel Xeon)"}, {"method": "rev-vdW-DF2", "program": "VASP 6.6.1", "values": {"volume": 36.99, "a": 4.79, "b": 12.781, "c": 4.833}}, {"method": "revPBE+D3", "program": "our DFT code", "values": {"volume": 35.51, "a": 4.767, "b": 12.603, "c": 4.73}, "vCPU_hours": 0.087, "longest_run": "Our DFT code, revPBE+D3 relaxation (4 atoms, 75 k-points, 8 steps): 29 s on 4 vCPUs (Intel Xeon)"}, {"method": "rVV10", "program": "VASP 6.6.1", "values": {"volume": 38.36, "a": 4.828, "b": 12.949, "c": 4.909}}, {"method": "vdW-DF-cx", "program": "VASP 6.6.1", "values": {"volume": 35.23, "a": 4.74, "b": 12.559, "c": 4.735}}, {"method": "vdW-DF2", "program": "VASP 6.6.1", "values": {"volume": 45.2, "a": 4.953, "b": 13.848, "c": 5.272}}, {"method": "vdW-DF3-opt2", "program": "VASP 6.6.1", "values": {"volume": 36.48, "a": 4.775, "b": 12.719, "c": 4.805}}], "meta-GGAs": [{"method": "LAK", "program": "VASP 6.6.1", "values": {"volume": 43.68, "a": 4.978, "b": 13.592, "c": 5.164}}, {"method": "MS2", "program": "VASP 6.6.1", "values": {"volume": 36.03, "a": 4.801, "b": 12.613, "c": 4.761}}, {"method": "revTPSS", "program": "VASP 6.6.1", "values": {"volume": 35.66, "a": 4.769, "b": 12.535, "c": 4.772}}, {"method": "r²SCAN", "program": "our DFT code", "values": {"volume": 37.83, "a": 4.881, "b": 12.883, "c": 4.813}, "vCPU_hours": 0.16, "longest_run": "Our DFT code, r²SCAN relaxation (4 atoms, 256 k-points, 4 steps): 78 s on 4 vCPUs (Intel Xeon)"}, {"method": "r²SCAN", "program": "VASP 6.6.1", "values": {"volume": 37.81, "a": 4.881, "b": 12.875, "c": 4.813}}, {"method": "r²SCAN", "program": "ABINIT 10.8.3", "values": {"volume": 37.79, "a": 4.875, "b": 12.875, "c": 4.816}}, {"method": "r²SCAN+D3", "program": "our DFT code", "values": {"volume": 36.39, "a": 4.845, "b": 12.699, "c": 4.732}, "vCPU_hours": 0.12, "longest_run": "Our DFT code, r²SCAN+D3 single point (4 atoms, 75 k-points, spin-polarised): 33 s on 4 vCPUs (Intel Xeon)"}, {"method": "r²SCAN+D4", "program": "our DFT code", "values": {"volume": 36.78, "a": 4.855, "b": 12.743, "c": 4.756}, "vCPU_hours": 0.15, "longest_run": "Our DFT code, r²SCAN+D4 relaxation (4 atoms, 75 k-points, 7 steps): 43 s on 4 vCPUs (Intel Xeon)"}, {"method": "r²SCAN+rVV10", "program": "our DFT code", "values": {"volume": 36.0, "a": 4.831, "b": 12.653, "c": 4.711}, "vCPU_hours": 0.29, "longest_run": "Our DFT code, r²SCAN+rVV10 relaxation (4 atoms, 75 k-points, 10 steps): 1.9 min on 4 vCPUs (Intel Xeon)"}, {"method": "SCAN", "program": "VASP 6.6.1", "values": {"volume": 37.94, "a": 4.858, "b": 12.923, "c": 4.835}}], "hybrid functionals": [{"method": "B3LYP", "program": "our DFT code", "caution": "Some of these results are doubtful; see the notes after them.", "values": {"volume": 71.19, "a": 5.114, "b": 21.975, "c": 5.068}, "vCPU_hours": 3.7, "longest_run": "Our DFT code, B3LYP relaxation (4 atoms, 36 k-points, 30 steps): 7.3 min on 16 vCPUs (Intel Xeon)"}, {"method": "HSE06", "program": "our DFT code", "values": {"volume": 38.62, "a": 4.86, "b": 12.977, "c": 4.899}, "vCPU_hours": 2.1, "longest_run": "Our DFT code, HSE06 relaxation (4 atoms, 36 k-points, 7 steps): 4.5 min on 16 vCPUs (Intel Xeon)"}, {"method": "HSE06", "program": "VASP 6.6.1", "values": {"volume": 38.63, "a": 4.859, "b": 12.99, "c": 4.897}}, {"method": "HSE06+D3", "program": "our DFT code", "values": {"volume": 34.5, "a": 4.734, "b": 12.451, "c": 4.683}, "vCPU_hours": 1.2, "longest_run": "Our DFT code, r²SCAN+rVV10 relaxation (4 atoms, 256 k-points, 10 steps): 3.4 min on 4 vCPUs (Intel Xeon)"}, {"method": "HSEsol", "program": "our DFT code", "values": {"volume": 35.28, "a": 4.765, "b": 12.522, "c": 4.731}, "vCPU_hours": 1.3, "longest_run": "Our DFT code, r²SCAN relaxation (4 atoms, 270 k-points, 10 steps): 2.6 min on 4 vCPUs (Intel Xeon)"}, {"method": "PBE0", "program": "our DFT code", "values": {"volume": 38.55, "a": 4.854, "b": 12.958, "c": 4.904}, "vCPU_hours": 1.2, "longest_run": "Our DFT code, r²SCAN relaxation (4 atoms, 270 k-points, 11 steps): 3.1 min on 4 vCPUs (Intel Xeon)"}, {"method": "r²SCAN0", "program": "our DFT code", "values": {"volume": 38.19, "a": 4.876, "b": 12.917, "c": 4.85}, "vCPU_hours": 1.4, "longest_run": "Our DFT code, r²SCAN0 relaxation (4 atoms, 36 k-points, 6 steps): 2.4 min on 16 vCPUs (Intel Xeon)"}, {"method": "r²SCANh", "program": "our DFT code", "values": {"volume": 37.99, "a": 4.882, "b": 12.898, "c": 4.827}, "vCPU_hours": 1.0, "longest_run": "Our DFT code, r²SCAN relaxation (4 atoms, 256 k-points, 8 steps): 2.4 min on 4 vCPUs (Intel Xeon)"}]}, "without_a_value": [{"methods": ["r²SCAN-L in VASP"], "why": "Our set-up doesn't run it."}, {"methods": ["OFR2 in VASP"], "why": "Our set-up doesn't run it."}], "notes_on_the_results": {"notes_on_several_methods": [{"methods": ["BLYP", "revPBE", "RPBE", "B3LYP"], "note": "Its relaxation moved far from the starting structure, so its bonding may differ from the real crystal's."}]}}